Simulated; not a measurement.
{"formula": "Ga5As3S3", "space_group": "Pmm2", "property": "lattice thermal conductivity", "of": {"temperature_K": 300}, "method": {"name": "the phonons' Boltzmann equation with three-phonon, four-phonon and isotope scattering, and wave-like tunnelling between branches, on forces from r²SCAN", "program": "The DFT code, phono3py 4.13 and FourPhonon 1.3, with our own scripts for the force constants", "known_error": "In our test of r²SCAN near 300 K on 44 crystals that are bonded in three dimensions, it lay typically 13% above single crystals' measured values and 50% above polycrystals', and one in ten was off by a factor of 2."}, "notes": ["The conductivity is a mean over directions, for the perfect lattice as it is at 0 K, whether or not that survives to this temperature.", "The force constants were fitted to the forces in 128 randomly displaced supercells, with Born charges found by perturbation theory with r²SCAN.", "The strongest bonds set the cubic forces' share, which says little of a loosely held atom.", "The carriers' medians are weighted by the heat that each mode carries, and that of the free path needn't be the product of the other two. These medians follow whichever modes still carry the heat, so more scattering can raise them.", "The carriers' speed along a direction is only its part that way, and the figures that name no direction are of the mean.", "Branches are counted from the lowest at each wavevector.", "The phonons' mesh has 825 wavevectors, and a listed mode's share of the heat is that of all its equivalent wavevectors together. The modes nearest Γ also stand for the longer waves that the mesh misses, so their shares, and those of the lowest frequencies, depend on the mesh.", "Tunnelling between branches is in the conductivity, and is left out of the shares of the heat and of the medians.", "The grains' walls are taken to scatter every phonon. The values by axis within one grain include tunnelling.", "The crystal is taken as perfectly ordered, and any mixing of its elements on one kind of site, as in a solid solution, would usually lower the conductivity, and greatly if their masses differ widely.", "An element's sites are numbered in the order in which the structure lists them.", "Wavevectors q are in the reciprocal axes of the conventional cell.", "The remaining notes are on the crystal's structure and ground state.", "The gap in r²SCAN is typically 20 to 30% too narrow, by our tests."], "values": {"conductivity_W_per_m_K": 14, "conductivity_by_axis_W_per_m_K": {"a": 20, "b": 7.8, "c": 13}, "isotopically_pure_conductivity_W_per_m_K": 14, "conductivity_in_100_nm_grains_W_per_m_K": 6.1, "conductivity_by_axis_within_one_100_nm_grain_W_per_m_K": {"a": 10, "b": 3.3, "c": 4.8}, "frequency_below_which_heat_is_carried_in_100_nm_grains_cm-1": {"50%": 69, "90%": 125}, "percent_of_heat_by_the_lowest_three_branches_in_100_nm_grains": 49, "lattice_thermal_diffusivity_mm2_per_s": 8.2, "isochoric_heat_capacity_MJ_per_m3_K": 1.66, "heat_carriers": {"median_free_path_nm": 160, "median_speed_km_per_s": 2.3, "median_lifetime_ps": 55, "percent_of_heat_capacity_that_carries_half_the_heat": 1.1}, "heat_carriers_along_the_best_direction": {"median_speed_km_per_s": 2.0, "median_lifetime_ps": 42, "percent_of_heat_capacity_that_carries_half_the_heat": 1.0}, "heat_carriers_along_the_worst_direction": {"median_speed_km_per_s": 1.4, "median_lifetime_ps": 65, "percent_of_heat_capacity_that_carries_half_the_heat": 0.34}, "frequency_below_which_heat_is_carried_cm-1": {"50%": 46, "90%": 103}, "percent_of_heat_by_frequency_cm-1": {"0 to 20": 11, "20 to 40": 33, "40 to 60": 22, "60 to 80": 16, "80 to 100": 8, "100 to 120": 5, "120 to 140": 2, "over 140": 3}, "percent_of_heat_by_branch": {"1": 28, "2": 21, "3": 22, "4": 5, "5": 4, "6": 3, "7 to 33": 16}, "modes_that_carry_the_most_heat": [{"branch": 3, "at": "q = (0, 0, 1/11)", "equivalent_wavevectors": 2, "frequency_cm-1": 23, "speed_km_per_s": 4.2, "lifetime_ps": 360, "percent_of_heat": 3.3}, {"branch": 3, "at": "q = (1/15, 1/5, 1/11)", "equivalent_wavevectors": 8, "frequency_cm-1": 42, "speed_km_per_s": 4.2, "lifetime_ps": 83, "percent_of_heat": 2.5}, {"branch": 1, "at": "q = (1/15, 1/5, 1/11)", "equivalent_wavevectors": 8, "frequency_cm-1": 22, "speed_km_per_s": 2.3, "lifetime_ps": 250, "percent_of_heat": 2.2}, {"branch": 1, "at": "q = (1/15, 1/5, 0)", "equivalent_wavevectors": 4, "frequency_cm-1": 21, "speed_km_per_s": 2.7, "lifetime_ps": 290, "percent_of_heat": 2.0}, {"branch": 2, "at": "q = (0, 1/5, 1/11)", "equivalent_wavevectors": 4, "frequency_cm-1": 20, "speed_km_per_s": 2.5, "lifetime_ps": 350, "percent_of_heat": 2.0}, {"branch": 3, "at": "q = (0, 1/5, 0)", "equivalent_wavevectors": 2, "frequency_cm-1": 28, "speed_km_per_s": 4.6, "lifetime_ps": 160, "percent_of_heat": 2.0}, {"branch": 3, "at": "q = (1/15, 1/5, 0)", "equivalent_wavevectors": 4, "frequency_cm-1": 34, "speed_km_per_s": 4.1, "lifetime_ps": 120, "percent_of_heat": 1.9}, {"branch": 3, "at": "q = (1/15, 0, 1/11)", "equivalent_wavevectors": 4, "frequency_cm-1": 40, "speed_km_per_s": 5.0, "lifetime_ps": 69, "percent_of_heat": 1.6}], "heat_capacity_weighted_anharmonic_linewidth_percent_of_frequency": 0.84, "cubic_forces_at_classical_thermal_displacements_percent_of_harmonic": 17, "four_phonon_percent_of_heat_carrying_phonons_scattering": 10, "tunnelling_percent_of_conductivity": 1}, "structure": {"cell": {"a": 3.884, "b": 11.606, "c": 5.577}, "sites": [["Ga", "1a", 0, 0, 0], ["Ga", "2g", 0, 0.3454, 0.0274], ["Ga", "2h", 0.5, 0.1748, 0.5042], ["As", "1c", 0.5, 0, 0.2597], ["As", "2g", 0, 0.1767, 0.7627], ["S", "1b", 0, 0.5, 0.7964], ["S", "2h", 0.5, 0.3401, 0.2738]], "relaxed_in": "r²SCAN", "starting_structure": "a calculated one, made by putting other elements into a structure from the Materials Project or the Crystallography Open Database and relaxing it with the learned potential PET-OMat"}, "ground_state": {"method": "r²SCAN", "program": "dft", "energy_above_hull_meV_per_atom": 20, "magnetic_order": "none"}, "notes_on_the_results": {"notes": ["The conductivity would be 13% higher without four-phonon scattering, and 1% lower in the relaxation-time approximation.", "Our own correction for the longest sound waves, which phono3py's mesh samples poorly, gives 12% of the conductivity.", "By the fitted force constants, the lowest optical mode at Γ is 51 cm⁻¹, moving the atoms mostly along a, with 59% of its kinetic energy on Ga (32% on Ga2 and 27% on Ga3), 28% on As (28% on As2) and 13% on S (13% on S2); and the lowest mode of the waves that double the cell, at q = (0, 1/2, 0), is 20 cm⁻¹, moving the atoms mostly along a, with 53% of its kinetic energy on Ga (24% on Ga3 and 16% on Ga2) and 40% on As (26% on As2 and 14% on As1). Under 40 cm⁻¹ the fit can be off by tens of cm⁻¹, and can hide a weak instability. A mode can be low because its atoms are heavy, so these shares needn't show which atom is held most loosely.", "A separate calculation of its harmonic spectrum, by frozen waves, found no imaginary mode at its own wavevectors."]}, "run_times": {"this_property": ["Drawing of randomly displaced supercells: 1 s on 4 vCPUs (AMD EPYC).", "r²SCAN single point, 128 runs: from 7 s (33 atoms, 12 k-points) to 27 s (55 atoms, 2×2×2 k-mesh) on 16 vCPUs (AMD EPYC), summing to 32 min.", "r²SCAN single point, 4 runs (33 atoms, 10 k-points): 21 to 24 s each on 4 vCPUs (AMD EPYC), summing to 89 s.", "r²SCAN DFPT permittivity and Born charges with their ground state (11 atoms, 100 k-points, further k-points of its own for the field's response): 81 s on 16 vCPUs (AMD EPYC).", "phono3py and FourPhonon, phonon Boltzmann transport with three-phonon scattering and randomly sampled four-phonon processes, after a fit of force constants to given forces (11 atoms, 825 three-phonon q-points): 3.8 min on 16 vCPUs (AMD EPYC).", "Together these used 9.9 vCPU-hours."]}}